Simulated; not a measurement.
{"formula": "Mg2Zr2Zn15", "space_group": "R-3m", "property": "orbital make-up of the electronic states", "method": {"name": "r²SCAN, with Löwdin's projections of the states", "program": "our DFT code", "known_error": "In our tests on 61 crystals, our DFT code and VASP agreed within 0.05 eV on a centre and 1 point on a share nine times in ten, but another choice of orbitals often changes a share by 10 to 60% of itself, and typically moves a centre by 0.1 eV, or by 0.3 for an early metal's d and 0.7 for a metal's p."}, "notes": ["Our DFT code projects the states on free atoms' orbitals, made orthogonal by Löwdin's method, and our own script averages over energy, so counts and shares are approximate.", "A shell's centre is the mean energy of the middle 80% of its filled states, over all its element's atoms, and its marks are the means around their 10% and 90% points. Its count includes its share of the bonds, so a formally empty shell has one too.", "In our tests against measurement (in arXiv:1505.05245 and arXiv:2007.11150), r²SCAN put the d states of Zn and Cd 1.6 to 3.2 eV too high.", "Energies are from the Fermi level, and states are counted down to −17 eV. A shell may have gaps between its marks, so its centre is a mean and needn't be a level. Weight in a distant band can pull a mark far out, and the centre too.", "Densities of states are of both spins, and are converged to about 5%, except beside narrow peaks and in dips. Those at the Fermi level are averaged over about 0.1 eV, so beside a steep edge they take in its tail."], "caution": "Some of these results are doubtful; see the notes after them.", "structure": {"cell": {"a": 8.827, "c": 12.873}, "sites": [["Mg", "6c", 0, 0, 0.1061], ["Zr", "6c", 0, 0, 0.3444], ["Zn", "9d", 0.5, 0, 0.5], ["Zn", "18f", 0.3014, 0, 0], ["Zn", "18h", 0.1595, 0.8405, 0.4828]], "relaxed_in": "r²SCAN", "starting_structure": "a calculated one from the Alexandria database"}, "values": {"filled_shells": {"Zr 4d": {"electrons_per_atom": 3.8, "centre_eV": -1.85, "lower_mark_eV": -5.7, "upper_mark_eV": -0.4}, "Zn 3d": {"electrons_per_atom": 10.0, "centre_eV": -7.97, "lower_mark_eV": -8.7, "upper_mark_eV": -7.4}}, "states_at_the_fermi_level_per_eV_per_atom": 0.22, "mean_states_per_eV_per_atom_in_ranges_from_the_fermi_level": {"−1.5 to 0 eV": 0.32, "−0.3 to 0 eV": 0.23, "0 to 0.3 eV": 0.24, "0 to 1.5 eV": 0.35}, "shares_at_the_fermi_level_percent": {"Zr 4d": 46, "Zn 3d": 2, "the rest": 52}, "states_at_the_fermi_level_per_eV_per_atom_of_its_element": {"Zr 4d": 0.97, "Zn 3d": 0.006}}, "ground_state": {"method": "r²SCAN", "program": "our DFT code", "energy_above_hull_meV_per_atom": 48, "magnetic_order": "none"}, "notes_on_the_results": {"notes": ["Within 1.5 eV of the Fermi level the density of states, per eV and atom and averaged over about 0.1 eV, is highest (0.61) at +1.40 eV. Within 1.5 eV of the Fermi level it is lowest (0.21) at +0.05 eV.", "The rest of the states lies in shells that aren't named, such as most elements' outer s, or in no orbital, as between the atoms. At the Fermi level it is so large that the named shells are a poor description. Most metals' empty p shells aren't projected on, so their neighbours' counts and shares take in part of that weight."]}, "run_times": {"this_property": ["Our DFT code, r²SCAN single point with density of states (19 atoms, 6×6×6 k-mesh, 10×10×10 k-mesh for the density of states): 53 s on 16 vCPUs (Intel Xeon)."]}}